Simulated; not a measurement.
{"formula": "LaRhIrGe2", "space_group": "P4/nmm", "property": "surface energy and work function", "of": {"face": "(0 0 1)", "terminations": ["half a plane of La, with Ge at 1.30 Å beneath it as cut", "half a plane of La, with Ir at 1.17 Å beneath it as cut"]}, "method": {"name": "r²SCAN on a slab", "program": "dft", "known_error": "In our r²SCAN tests, work functions were 0.2 eV too low on average and up to 0.7 (37 faces of 16 crystals), and five elements' mean surface energies within 21% of measurement; compounds' are untested."}, "notes": ["The surface stress is rough: in our test on one face of a metal, it went from 0.8 to 1.9 N/m with the mesh and the thickness.", "The cut leaves half of one plane on each side, and a face that ends in a whole plane can have very different values.", "The cut breaks 21.5 La–Ge (3.27 to 3.31 Å), 10.8 La–Ir (3.27 Å), 10.8 La–Rh (3.36 Å) and 5.4 Ir–Ge (2.47 Å) bonds per nm², for the two new faces together.", "The slab's two sides differ, so its energy and stress are their means, and any pair of numbers is in the order of the terminations.", "The slab is bare and stoichiometric. A learned potential (PET-OMat) chose its cut and starting positions, from which r²SCAN relaxed it, with its middle held. A reconstruction may have been missed, and no other thickness was tried.", "The values leave out spin–orbit coupling."], "values": {"mean_surface_energy_J_per_m2": 1.55, "work_function_eV": [2.2, 2.55], "mean_tensile_surface_stress_averaged_over_directions_N_per_m": 1.3, "outer_atoms_move_out_from_slab_middle_A": [{"La": -0.47}, {"La": -0.24}]}, "structure": {"origin_choice": 2, "cell": {"a": 4.312, "c": 10.061}, "sites": [["La", "2c", 0.25, 0.25, 0.2562], ["Rh", "2a", 0.75, 0.25, 0], ["Ir", "2c", 0.25, 0.25, 0.6274], ["Ge", "2b", 0.75, 0.25, 0.5], ["Ge", "2c", 0.25, 0.25, 0.8729]], "relaxed_in": "r²SCAN", "starting_structure": "a calculated one from the Open Quantum Materials Database", "slab": {"atoms": 40, "thickness_A": 20.1, "surface_cell": {"a": 6.1, "b": 6.1, "gamma": 90.0}}}, "ground_state": {"method": "r²SCAN", "program": "dft", "energy_above_hull_meV_per_atom": 0, "magnetic_order": "none"}, "notes_on_the_results": {"notes": ["Another cut of this face gives 1.38 J/m², as the mean of its two sides."]}, "run_times": {"this_property": ["The learned potential PET-OMat, first guess at the structure, which DFT may not use (10 atoms): 8 s on 4 vCPUs (Intel Xeon).", "The learned potential PET-OMat, screening and relaxations of candidate slabs, 4 runs (at most 112 atoms): from 42 s (1 face) to 4.4 min (13 faces) on 16 vCPUs (AMD EPYC), summing to 6.9 min.", "r²SCAN relaxation in a fixed cell, 5 runs (cell with vacuum): from 17 s (20 atoms, 81 k-points, 4 steps) to 1.7 min (30 atoms, 36 k-points, 7 steps) on 16 vCPUs, summing to 4.3 min.", "r²SCAN single point, 9 runs: from 10 s (10 atoms, 1,183 k-points) to 86 s (30 atoms, 65 k-points, cell with vacuum) on 16 vCPUs, summing to 4.5 min.", "Together these used 4.2 vCPU-hours.", "These runs were for 5 cuts of its faces together."]}}